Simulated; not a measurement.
{"formula": "HfMn2", "space_group": "P6_3/mmc", "property": "a calculation that gave no result", "of": "relaxed structure and ground state", "method": {"name": "OFR2", "program": "VASP 6.6.1", "in_general": "The crystal is relaxed with density functional theory in VASP, a plane-wave PAW code, using OFR2, a meta-GGA functional that takes the density's Laplacian in place of the orbitals' kinetic energy, with spin. DFT starts from a learned potential's guess (PET-MAD or PET-OMat) where that lies near the starting structure, and from the starting structure too where the guess goes far. A few collinear magnetic orders are tried wherever a moment survives, and the relaxation keeps the starting symmetry unless such an order lowers it. All this is at 0 K, for perfectly ordered crystals, without zero-point energy, spin–orbit coupling, a Hubbard U or long-range dispersion forces. VASP gives the energies, forces and stresses, and our own optimiser moves the atoms and the cell, with the stress corrected for the finite cutoff. In our tests 14 of 17 magnets with up to four atoms gave a result, for 4 to 38 core-hours each, and most larger ones hadn't after three hours on 16 CPUs. Its stress missed its energy's slope by enough to move the volumes of elemental H, Mn and Fe by 4 to 5%, and its forces on Zr were noisy by up to 0.08 eV/Å. Two elements that it doesn't take here converged in it to energies that seem too low by over 0.1 eV per atom, and a compound could do the same."}, "notes": ["Its times may leave out other runs that it had begun."], "structure": {"relaxed_in": null, "starting_structure": "a measured one from the Crystallography Open Database", "before_relaxation": {"space_group": "P6_3/mmc", "cell": {"a": 4.995, "c": 8.213}, "sites": [["Hf", "4f", "1/3", "2/3", 0.063], ["Mn", "2a", 0, 0, 0], ["Mn", "6h", 0.833, 0.666, 0.25]]}}, "notes_on_the_results": {"notes": ["The electrons did not reach self-consistency."]}, "run_times": {"this_calculation": ["VASP, OFR2 single point, 8 runs (12 atoms, light settings): from 7.5 min (196 k-points) to 79 min (196 k-points, spin-polarised) on 4 vCPUs, summing to 4.0 h.", "VASP, OFR2 single point, 12 runs (spin-polarised): from 6.7 min (12 atoms, 196 k-points, light settings) to 3.3 h (24 atoms, 96 k-points, light settings) on 16 vCPUs, summing to 15 h.", "The learned potential PET-OMat, finite-difference Hessian to precondition DFT's relaxation, 4 runs: from 9 s to 11 s (both of those: 12 atoms) on 4 vCPUs (AMD EPYC), summing to 41 s.", "VASP, OFR2 relaxation, with its SCF unconverged (12 atoms, 144 k-points, spin-polarised): 2.9 h on 16 vCPUs (AMD EPYC).", "VASP, OFR2 relaxation, with its SCF unconverged, 2 runs (24 atoms, 60 k-points, spin-polarised): 1.8 h each on 32 vCPUs (Intel Xeon).", "VASP, check of an input that wasn't run, unfinished, 2 runs: 1 s each on 16 vCPUs.", "VASP, check of an input that wasn't run, unfinished, 2 runs: 1 to 2 s each on 32 vCPUs.", "VASP, OFR2 relaxation, 2 runs (12 atoms, spin-polarised, 4 steps): 38 min (320 k-points) and 63 min (144 k-points) on 16 vCPUs (AMD EPYC).", "VASP, OFR2 single point, unfinished (24 atoms, 96 k-points, spin-polarised, light settings): 6.0 h on 16 vCPUs (AMD EPYC).", "VASP, OFR2 single point, with its SCF unconverged, 2 runs (24 atoms, 96 k-points, spin-polarised, light settings): 3.9 to 4.0 h each on 16 vCPUs (Intel Xeon).", "VASP, OFR2 single point, with its SCF unconverged, 2 runs (24 atoms, 160 k-points, spin-polarised): 4.8 to 5.7 h each on 32 vCPUs (AMD EPYC).", "VASP, OFR2 relaxation, unfinished (12 atoms, 144 k-points, spin-polarised): 6.0 h on 16 vCPUs (Intel Xeon).", "Together these used 1103 vCPU-hours."]}}